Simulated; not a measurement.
{"formula": "C24H40O2", "space_group": "P-1", "property": "Bader charges", "method": {"name": "r²SCAN+rVV10, with Bader's analysis of the density", "program": "our DFT code", "known_error": "In our tests on over 100 crystals, our DFT code's and VASP's mean charges of an element differed by 0.01 e in the median, and by about 0.3 e at most, in perchlorates, where our DFT code's match a calculation with all the electrons."}, "notes": ["Sites are numbered by element in the order of the structure's list, and are given only where an element's atoms differ by 0.05 e or more.", "A Bader charge is not an oxidation state: in a salt it's usually smaller, and in an alloy it also counts how the atoms share the space.", "Our own script averages the atoms' charges, and gives any maximum of the density on a bond between two like atoms of a non-metal or metalloid to those atoms.", "The remaining notes are on the crystal's structure and ground state.", "In a crystal of molecules, the gap in r²SCAN+rVV10 was typically 35 to 45% narrower than by G₀W₀ in our tests."], "structure": {"cell": {"a": 5.653, "b": 9.125, "c": 10.093, "alpha": 97.13, "beta": 96.29, "gamma": 100.02}, "sites": [["C", "2i", 0.0115, 0.2793, 0.1384], ["C", "2i", 0.0634, 0.5695, 0.8863], ["C", "2i", 0.0834, 0.8613, 0.3873], ["C", "2i", 0.1187, 0.4755, 0.7575], ["C", "2i", 0.1145, 0.6335, 0.2333], ["C", "2i", 0.1278, 0.2128, 0.0204], ["C", "2i", 0.1326, 0.5635, 0.1104], ["C", "2i", 0.2147, 0.8311, 0.8425], ["C", "2i", 0.199, 0.3002, 0.2644], ["C", "2i", 0.2551, 0.7646, 0.3303], ["C", "2i", 0.3871, 0.7047, 0.4475], ["C", "2i", 0.4409, 0.8604, 0.2616], ["H", "2i", 0.0134, 0.0919, 0.6919], ["H", "2i", -0.0005, 0.1802, 0.9284], ["H", "2i", 0.051, 0.204, 0.5621], ["H", "2i", 0.1351, 0.5314, 0.6682], ["H", "2i", 0.1351, 0.3472, 0.3557], ["H", "2i", 0.1674, 0.9397, 0.8284], ["H", "2i", 0.1861, 0.9549, 0.461], ["H", "2i", 0.1917, 0.1121, 0.0459], ["H", "2i", 0.2804, 0.4278, 0.7806], ["H", "2i", 0.2382, 0.1899, 0.2798], ["H", "2i", 0.2935, 0.7906, 0.754], ["H", "2i", 0.2838, 0.2921, 0.0005], ["H", "2i", 0.2584, 0.6337, 0.497], ["H", "2i", 0.3533, 0.8487, 0.9301], ["H", "2i", 0.3687, 0.3722, 0.2525], ["H", "2i", 0.3532, 0.9118, 0.1824], ["H", "2i", 0.439, 0.2067, 0.7842], ["H", "2i", 0.4853, 0.7982, 0.5228], ["H", "2i", 0.4477, 0.0491, 0.6647], ["H", "2i", 0.5165, 0.6377, 0.4124], ["O", "2i", 0.2507, 0.5967, 1.0046]], "relaxed_in": "r²SCAN+rVV10", "starting_structure": "a measured one from the Crystallography Open Database"}, "values": {"mean_charges_e": {"C": 0.08, "H": 0.01, "O": -1.14}, "charges_of_unlike_sites_e": {"C1": 0.1, "C2": 0.43, "C3": -0.02, "C4": 0.0, "C5": -0.02, "C6": -0.03, "C7": 0.52, "C8": -0.02, "C9": -0.02, "C10": 0.12, "C11": -0.02, "C12": -0.02}, "mean_basin_volumes_Å3": {"C": 8.3, "H": 6.9, "O": 14.1}}, "ground_state": {"method": "r²SCAN+rVV10", "program": "our DFT code", "energy_above_hull_meV_per_atom": 135, "magnetic_order": "none"}, "notes_on_the_results": {"notes": ["The remaining notes are on the crystal's structure and ground state.", "Its volume ends 6% smaller than in the measured structure from which it began. The calculation leaves out thermal and zero-point expansion."]}, "run_times": {"this_property": ["Our DFT code, r²SCAN+rVV10 single point with Bader charges (66 atoms, 84 k-points): 33 s on 16 vCPUs (AMD EPYC)."]}}